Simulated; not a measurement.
{"formula": "CaO", "space_group": "Fm-3m", "property": "relaxed structure and ground state", "method": {"name": "r²SCAN", "program": "VASP 6.6.1", "in_general": "The crystal is relaxed with density functional theory in VASP, a plane-wave PAW code, using r²SCAN, a meta-GGA functional, with spin. DFT starts from a learned potential's guess (PET-MAD or PET-OMat) where that lies near the starting structure, and from the starting structure too where the guess goes far. A few collinear magnetic orders are tried wherever a moment survives, and the relaxation keeps the starting symmetry unless such an order lowers it. All this is at 0 K, for perfectly ordered crystals, without zero-point energy, spin–orbit coupling, a Hubbard U or long-range dispersion forces. VASP gives the energies, forces and stresses, and our own optimiser moves the atoms and the cell, with the stress corrected for the finite cutoff."}, "structure": {"cell": {"a": 4.792}, "sites": [["Ca", "4a", 0, 0, 0], ["O", "4b", 0.5, 0.5, 0.5]], "relaxed_in": "r²SCAN", "starting_structure": "a measured one from the Crystallography Open Database", "before_relaxation": {"space_group": "Fm-3m", "cell": {"a": 4.811}, "sites": [["Ca", "4a", 0, 0, 0], ["O", "4b", 0.5, 0.5, 0.5]]}}, "values": {"volume_Å3_per_atom": 13.75, "density_g_per_cm3": 3.39, "formation_energy_eV_per_atom": -3.23, "cohesive_energy_eV_per_atom": 5.68, "band_gap_eV": 4.2, "least_direct_gap_eV": 4.58, "magnetic_order": "none"}, "measured": ["Measured at 300 K: a = 4.811 Å (Fiquet et al., Physics and Chemistry of Minerals, 1999; COD 9006712). The relaxed volume is 1.2% smaller."], "notes_on_the_results": {"notes": ["Relaxed CaO: space group Fm-3m, 2 atoms in the primitive cell, 13.75 Å³ per atom, 3.39 g/cm³", "Neighbours: Ca has 6 O at 2.40 Å [CaO₆ octahedron]. O has 6 Ca at 2.40 Å. The shortest Ca–Ca distance is 3.39 Å.", "Formation energy: −3.230 eV per atom, from fcc Ca (space group Fm-3m) and O₂ molecules.", "Cohesive energy: 5.68 eV per atom, from free atoms. The elements' own are Ca 2.09, O 2.81.", "Magnetism: no moments survive from a start with parallel spins.", "Band gap (r²SCAN): 4.20 eV, indirect, from Γ to X. The least direct gap is 4.58 eV, at X."]}, "run_times": {"this_calculation": ["VASP, r²SCAN single point, 2 runs (2 atoms): 12 s (9×9×9 k-mesh) and 20 s (6×6×6 k-mesh, spin-polarised, light settings) on 4 vCPUs (AMD EPYC).", "The learned potential PET-OMat, finite-difference Hessian to precondition DFT's relaxation (2 atoms): 9 s on 4 vCPUs (AMD EPYC).", "VASP, r²SCAN relaxation (2 atoms, 6×6×6 k-mesh, 2 steps): 21 s on 4 vCPUs (AMD EPYC).", "VASP, r²SCAN single point with band energies (2 atoms, 7×7×7 k-mesh, bands at 78 k-points): 20 s on 4 vCPUs (AMD EPYC).", "Together these used 5.5 vCPU-minutes."]}}